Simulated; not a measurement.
{"material": "amorphous Si₅₁Sr₃₀Al₁₉ oxynitride with 19% N", "nominal_atomic_percent": {"Al": 7.71, "N": 11.29, "O": 48.15, "Si": 20.68, "Sr": 12.17}, "how_its_cells_were_made": "The learned potential PET-MAD-S 1.6 cooled 6 melts of about 100 atoms (starting temperature 3800 to 4300 K) at 84 to 94 K/ps, with its pressure corrected to DFT's, to 45% of their starting temperature, and then to 300 K in a few ps. VASP, in r²SCAN+rVV10 without spin, then relaxed each glass's atoms and volume at 0 K. Springs kept the hot anions from pairing. So fast a quench leaves more disorder than a real glass has, and the composition may really crystallise or unmix.", "cell": "Number 6 of 6. One cell's values scatter about the glass's.", "atoms_in_the_cell": {"Al": 8, "N": 12, "O": 49, "Si": 21, "Sr": 13}, "structure": {"method": "A learned potential's quench, last relaxed in r²SCAN+rVV10 by our DFT code.", "cubic_cell_side_angstrom": 11.244, "positions_angstrom": {"Al": [[10.47, 11.01, 4.33], [5.55, 4.36, 5.47], [10.79, 3.25, 0.23], [8.52, 3.71, 4.53], [1.47, 5.77, 8.16], [0.32, 8.15, 2.89], [9.38, 6.84, 4.56], [8.41, 6.92, 9.76]], "N": [[0.05, 4.53, 7.8], [0.43, 2.56, 10.04], [5.77, 5.54, 6.9], [9.68, 7.02, 11.07], [4.18, 2.13, 3.73], [2.89, 2.42, 0.55], [10.29, 6.5, 6.11], [8.92, 10.85, 5.3], [8.48, 4.44, 7.03], [0.64, 0.5, 5.03], [7.46, 0.91, 7.36], [6.51, 0.64, 4.52]], "O": [[6.84, 3.26, 8.27], [4.61, 3.07, 6.21], [0.01, 4.86, 1.03], [1.97, 2.9, 5.13], [3.06, 9.98, 1.6], [0.79, 7.42, 7.9], [2.87, 5.65, 7.11], [9.06, 9.61, 0.43], [8.44, 2.3, 5.75], [9.4, 1.93, 0.58], [3.01, 1.09, 6.28], [11.01, 9.25, 10.01], [5.36, 2.24, 10.52], [9.6, 2.33, 8.34], [4.03, 7.37, 10.2], [9.52, 4.32, 10.63], [8.17, 5.53, 4.05], [6.59, 3.45, 4.36], [3.13, 6.24, 1.08], [6.51, 10.06, 0.72], [0.2, 8.59, 1.21], [6.27, 2.04, 2.09], [1.78, 0.25, 10.36], [3.04, 2.55, 9.31], [9.88, 0.34, 2.74], [6.21, 5.35, 2.0], [9.0, 2.86, 3.08], [9.22, 7.39, 8.36], [0.75, 1.9, 7.47], [4.19, 7.8, 6.37], [2.03, 8.09, 3.33], [3.08, 10.27, 4.23], [4.3, 4.66, 10.65], [1.97, 5.73, 9.84], [10.2, 4.08, 5.16], [0.13, 2.42, 1.93], [10.9, 9.37, 3.94], [8.69, 5.22, 1.56], [4.76, 8.63, 3.17], [5.52, 10.4, 8.3], [7.17, 5.77, 9.25], [8.39, 8.25, 5.01], [7.61, 9.45, 7.21], [10.3, 9.1, 6.81], [4.28, 5.43, 4.81], [7.85, 10.69, 9.64], [7.62, 7.55, 2.37], [10.61, 6.74, 3.3], [7.24, 8.2, 10.26]], "Si": [[9.84, 1.84, 2.17], [10.49, 7.56, 7.42], [11.18, 2.97, 8.44], [7.76, 0.79, 5.63], [7.04, 4.9, 7.87], [3.27, 6.01, 10.74], [7.1, 10.71, 8.16], [3.24, 9.18, 3.03], [10.11, 4.9, 6.59], [3.97, 3.06, 10.62], [9.88, 5.51, 0.47], [3.55, 2.33, 5.26], [7.61, 9.65, 10.9], [10.33, 8.55, 0.03], [1.37, 1.55, 6.02], [8.23, 2.65, 7.46], [5.91, 1.99, 3.66], [4.15, 6.18, 6.3], [1.95, 1.85, 10.42], [8.84, 9.38, 6.09], [7.61, 5.96, 2.52]], "Sr": [[5.42, 7.63, 1.13], [1.47, 9.21, 5.71], [2.07, 9.08, 10.76], [5.57, 7.8, 8.44], [4.09, 4.44, 2.36], [0.47, 4.55, 3.39], [10.35, 0.28, 9.93], [7.99, 9.84, 2.87], [4.9, 1.6, 8.09], [7.31, 3.43, 0.3], [4.82, 0.51, 0.96], [1.97, 0.86, 2.77], [5.16, 9.75, 5.29]]}}, "density": {"method": "The volume that VASP's r²SCAN+rVV10 gave after the learned potential's quench.", "known_error": "It was 4% from the measured density (root mean square) in 45 oxide glasses and dense films.", "g_per_cm3": 3.38}, "thermal_conductivity": {"method": "Calculated by the harmonic theory of Allen and Feldman, in r²SCAN+rVV10 without spin, by our plane-wave PAW DFT code. That relaxed the cell's atoms again at its volume, to 0.003 eV/Å, and found its force constants by perturbation theory, at 500 eV and Γ. They were interpolated to 4×4×4 wavevectors, with the long-ranged forces of the Born charges. A mode's diffusivity sums its couplings to the others by the heat flux, and we gave that sum's delta function a Gaussian's standard deviation of 1.3 meV, which is four spacings of the lower half of the modes. The modes have Bose–Einstein statistics, and the structure is frozen at every temperature. Anharmonicity, the long free paths of sound waves, any electrons' heat and a film's interfaces are left out.", "known_error": "It usually reads low, and it failed its check on films. For about 55 bulk oxide glasses at room temperature, it gave a median 0.8 of the measured value, and 0.65 to 1.1 for eight in ten. About a quarter of those were measured as diffusivities, which we multiplied by our own heat capacities. For 19 oxide and nitride films the median was 0.8 too, but that range was 0.5 to 1.6, and it predicted the changes between one laboratory's films no better than assuming none. In–Zn and In–Ga–Zn oxides read 0.45 to 0.75, and no oxide of Hf or Zr could be checked. Other temperatures are nearly unchecked, and the cold values can be much lower still, as Si₃N₄'s was at 100 K.", "at_300_k_w_per_m_k": 0.683, "along_x_y_and_z_at_300_k_w_per_m_k": [0.668, 0.726, 0.656], "by_temperature_w_per_m_k": {"100 K": 0.35, "150 K": 0.478, "200 K": 0.569, "250 K": 0.634, "300 K": 0.683, "400 K": 0.749, "500 K": 0.789, "600 K": 0.814}}, "dielectric_response": {"method": "Perturbation theory in r²SCAN+rVV10 by our DFT code, on a shifted 2×2×2 mesh, with the ions' part from the harmonic modes at Γ. One soft mode can dominate that part in a cell.", "known_error": "These weren't themselves checked against measurements. In 356 oxide cells both constants were a median 2% above those of a method in VASP, whose static constant erred by about 25% against measured oxides. That one was 1.6 to 1.8 times too high for five of nine films with much La or Zr, and only 0.4 to 0.6 of the four highest measured constants, those of Nb₂O₅, SrTa₂O₆, LaLuO₃ and a bismuth borate.", "electronic_dielectric_constant": 2.86, "static_dielectric_constant": 8.67, "mean_born_charges_e": {"Al": 2.68, "N": -2.16, "O": -1.83, "Si": 2.97, "Sr": 2.45}}, "run_times": ["r²SCAN+rVV10 relaxation, perturbation theory with a field and Allen–Feldman sums in our DFT code (103 atoms): 492 s on 16 vCPUs (AMD EPYC)."]}